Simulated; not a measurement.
{"material": "amorphous Si₇₃Y₂₇ oxynitride with 34% N", "family": "silicate glasses and oxynitrides", "design": {"base": "Si", "second": "Y", "second_percent": 27, "third": null, "third_percent": 0, "fourth": null, "fourth_percent": 0, "nitrogen": 34}, "nominal_atomic_percent": {"N": 20.89, "O": 40.56, "Si": 28.14, "Y": 10.41}, "method": "One cell of this glass, which learned potentials quenched from the melt and DFT then relaxed. One cell's values scatter about the glass's. Springs kept the hot anions from pairing. So fast a quench leaves more disorder than a real glass has, and the composition may really crystallise or unmix. VASP then calculated the cells in r²SCAN+rVV10 at one k-point, without spin. A cell counts as relaxed if no force is over 0.15 eV/Å. A learned potential proposes how the ions follow a strain or a field, and directions in which it slides are pinned. That can leave one cell's modulus a fifth too high. The moduli are Voigt's averages, an upper bound. Neighbours are counted within 1.32 times the cation's usual distance to its three nearest anions, and their means are over the cations. The mean bond length averages each kind of bond's median. The formation energy is from the elements' crystals and molecules, whose runs had their own cutoff and k-meshes, with no correction. The electrons' responses are plain r²SCAN's. The spectrum is of independent electrons on a finer mesh, with the empty bands raised by HSE06's shift. Tauc's line is fitted where α is 30,000 to 200,000 per cm, and no gap is given where it ends well below the cells' lowest transitions. The index is at 633 nm, from ε∞ in a finite field, with that spectrum's dispersion.", "check_against_measurements": {"summary": "Against measurements on dense films and bulk glasses of oxides and oxynitrides, this method's mean error, and its root-mean-square error in a change, were: density 1% low and 5% (45 cases); Young's modulus 18% low and 21% (29 cases); index 1% high and 3% (34 cases); dielectric constant κ 3% low and 37% (76 cases); Tauc gap 13% low and 23% (31 cases, and 1 with no value). Over amorphous materials of all sorts, they were 1% high and 2% for 50 bond lengths, and 1% high and 13% for 53 coordination numbers. No formation energy or thermal conductivity was compared.", "properties": {"density": {"bar": "met", "least_change_taken_as_resolved": "12%"}, "Young's modulus": {"bar": "missed, with an error in a change of 21% (23% among films), against a bar of 11% and 64% for predicting no change", "least_change_taken_as_resolved": "26%"}, "refractive index": {"bar": "missed, with an error in a change of 4.1% among films, against a bar of 3.5% and 19% for predicting no change", "least_change_taken_as_resolved": "7%"}, "dielectric constant κ": {"bar": "missed, with an error in a change of 37% (45% among films), against a bar of 15% and 90% for predicting no change", "least_change_taken_as_resolved": "45%"}, "Tauc gap": {"bar": "missed, with an error in a change of 23%, against a bar of 9% and 39% for predicting no change", "least_change_taken_as_resolved": "26%"}, "mean bond length": {"bar": "missed, with an error in a change of 2.7% among films, against a bar of 2% and 22% for predicting no change", "least_change_taken_as_resolved": "4%"}, "mean coordination number": {"bar": "missed, with an error in a change of 13% (15% among films), against a bar of 10% and 69% for predicting no change", "least_change_taken_as_resolved": "17%"}}}, "atoms_in_the_cell": {"N": 20, "O": 39, "Si": 27, "Y": 10}, "density_g_per_cm3": 3.338, "youngs_modulus_gpa": 115.248, "mean_coordination": 4.595, "mean_bond_length_angstrom": 1.915, "formation_energy_ev_per_atom": -2.501, "static_dielectric_constant": 8.393, "refractive_index": 1.8, "tauc_gap_ev": 5.069, "bulk_modulus_gpa": 81.403, "shear_modulus_gpa": 45.587, "electronic_dielectric_constant": 3.161, "hse06_gap_between_levels_at_gamma_ev": 3.971, "failures": [], "structure_from_the_learned_potential": {"cubic_cell_side_angstrom": 10.845, "positions_angstrom": {"N": [[5.243, 8.168, 0.877], [7.193, 9.956, 5.813], [0.721, 2.367, 5.524], [0.182, 10.834, 3.176], [2.574, 6.975, 5.404], [7.812, 6.031, 3.931], [9.998, 2.266, 7.414], [4.552, 6.061, 10.01], [9.531, 8.692, 4.586], [3.11, 1.801, 4.072], [4.525, 5.351, 6.642], [6.029, 0.149, 1.165], [8.261, 10.712, 3.204], [2.196, 7.187, 0.24], [10.621, 6.315, 5.392], [6.874, 4.323, 5.739], [5.9, 1.349, 3.771], [9.501, 10.842, 8.954], [8.07, 7.005, 6.582], [2.365, 4.505, 4.92]], "O": [[1.246, 9.436, 5.271], [9.726, 0.218, 5.69], [10.549, 4.63, 9.124], [8.658, 5.12, 10.832], [6.597, 2.848, 1.175], [4.157, 1.94, 1.591], [5.242, 2.542, 7.17], [6.407, 4.427, 8.434], [1.373, 6.555, 8.678], [10.376, 6.815, 10.686], [3.426, 5.237, 1.559], [6.041, 5.476, 1.772], [9.55, 4.312, 2.814], [1.601, 3.906, 7.642], [4.924, 3.745, 3.366], [5.55, 8.182, 8.801], [9.963, 8.537, 7.251], [5.444, 0.082, 7.943], [9.739, 10.297, 0.843], [0.711, 8.336, 2.856], [9.07, 2.645, 9.972], [5.806, 9.511, 3.06], [4.422, 6.175, 3.766], [3.403, 9.875, 1.904], [8.85, 2.448, 4.704], [2.304, 4.603, 10.058], [7.46, 1.656, 8.304], [9.666, 1.855, 1.882], [1.633, 1.193, 7.867], [1.224, 5.935, 3.176], [3.918, 9.336, 5.199], [0.465, 9.052, 9.812], [0.058, 3.751, 0.68], [8.696, 8.497, 9.977], [5.344, 2.0, 9.915], [8.533, 7.381, 1.525], [2.499, 8.813, 7.41], [7.09, 6.738, 10.289], [1.083, 2.877, 2.901]], "Si": [[5.85, 1.56, 8.375], [1.272, 5.91, 4.82], [4.525, 2.159, 3.254], [5.583, 7.424, 10.255], [1.251, 4.893, 8.853], [3.129, 5.777, 0.005], [2.612, 8.663, 5.794], [0.884, 7.456, 10.085], [8.549, 10.131, 4.89], [7.549, 5.822, 5.543], [3.661, 5.607, 5.253], [10.5, 3.223, 2.163], [0.896, 2.461, 7.247], [5.581, 1.714, 0.672], [1.866, 2.938, 4.431], [4.708, 5.105, 2.54], [0.189, 9.356, 3.986], [9.646, 0.274, 2.263], [5.766, 4.162, 6.996], [9.901, 1.879, 5.714], [9.624, 7.535, 6.017], [4.984, 9.649, 1.551], [9.035, 1.608, 8.675], [9.761, 9.745, 10.169], [9.785, 4.025, 10.386], [6.628, 0.138, 2.848], [8.696, 6.963, 10.803]], "Y": [[7.585, 8.947, 7.785], [2.081, 0.738, 2.35], [7.499, 3.623, 3.614], [6.73, 7.434, 2.686], [3.807, 7.029, 7.998], [2.602, 7.526, 2.399], [5.231, 0.122, 5.763], [9.908, 6.512, 3.079], [0.56, 10.153, 7.595], [6.485, 4.523, 10.474]]}}, "structure_relaxed_by_dft": {"cubic_cell_side_angstrom": 10.827, "positions_angstrom": {"N": [[5.224, 8.14, 0.9], [7.169, 9.919, 5.802], [0.73, 2.347, 5.529], [0.202, 0.002, 3.174], [2.565, 6.94, 5.43], [7.824, 6.013, 3.934], [9.946, 2.279, 7.385], [4.547, 6.041, 9.989], [9.529, 8.674, 4.584], [3.108, 1.767, 4.058], [4.56, 5.366, 6.634], [6.036, 0.146, 1.158], [8.258, 10.674, 3.198], [2.198, 7.178, 0.255], [10.601, 6.289, 5.386], [6.884, 4.288, 5.72], [5.916, 1.355, 3.761], [9.49, 0.017, 8.943], [8.059, 6.981, 6.58], [2.384, 4.48, 4.913]], "O": [[1.244, 9.414, 5.274], [9.702, 0.214, 5.693], [10.506, 4.635, 9.092], [8.645, 5.123, 0.01], [6.609, 2.848, 1.195], [4.17, 1.95, 1.589], [5.204, 2.569, 7.153], [6.449, 4.407, 8.415], [1.359, 6.563, 8.673], [10.36, 6.814, 10.712], [3.428, 5.213, 1.55], [6.05, 5.465, 1.783], [9.549, 4.331, 2.767], [1.579, 3.92, 7.615], [4.904, 3.743, 3.382], [5.545, 8.177, 8.798], [9.952, 8.516, 7.25], [5.316, 0.103, 7.914], [9.724, 10.274, 0.845], [0.735, 8.32, 2.859], [8.978, 2.666, 9.925], [5.78, 9.506, 3.068], [4.419, 6.181, 3.757], [3.394, 9.884, 1.893], [8.868, 2.44, 4.635], [2.276, 4.596, 10.043], [7.409, 1.584, 8.244], [9.64, 1.854, 1.876], [1.585, 1.216, 7.934], [1.24, 5.92, 3.176], [3.914, 9.281, 5.167], [0.456, 9.038, 9.784], [0.058, 3.697, 0.639], [8.68, 8.487, 9.963], [5.342, 2.012, 9.901], [8.491, 7.391, 1.547], [2.502, 8.815, 7.404], [7.077, 6.729, 10.281], [1.08, 2.874, 2.902]], "Si": [[5.793, 1.564, 8.343], [1.273, 5.875, 4.825], [4.529, 2.152, 3.261], [5.569, 7.404, 10.254], [1.231, 4.899, 8.832], [3.118, 5.764, 0.002], [2.604, 8.63, 5.787], [0.884, 7.451, 10.088], [8.534, 10.101, 4.886], [7.566, 5.784, 5.547], [3.67, 5.591, 5.251], [10.489, 3.218, 2.143], [0.867, 2.471, 7.252], [5.594, 1.714, 0.675], [1.877, 2.911, 4.433], [4.705, 5.095, 2.538], [0.198, 9.349, 3.978], [9.641, 0.272, 2.266], [5.782, 4.162, 6.982], [9.884, 1.879, 5.689], [9.614, 7.513, 6.01], [4.978, 9.636, 1.546], [8.982, 1.611, 8.639], [9.743, 9.74, 10.15], [9.748, 4.019, 10.353], [6.632, 0.137, 2.842], [8.675, 6.961, 10.809]], "Y": [[7.574, 8.905, 7.78], [2.09, 0.77, 2.283], [7.5, 3.627, 3.559], [6.708, 7.427, 2.739], [3.804, 7.034, 7.978], [2.63, 7.522, 2.409], [5.208, 0.102, 5.735], [9.918, 6.526, 3.054], [0.557, 10.147, 7.561], [6.488, 4.508, 10.456]]}}, "run_times": ["melt and quench on the learned potential PET-MAD-S 1.6 (with VASP's single points, to correct its pressure), 6 runs (96 to 104 atoms): 5,177 to 7,464 s each on 4 vCPUs (AMD EPYC).", "r²SCAN+rVV10 relaxation in VASP, 6 runs (96 to 104 atoms): 205 to 1,024 s each on 16 vCPUs (AMD EPYC, Intel Xeon).", "r²SCAN response to a field in VASP, 4 runs (96 to 101 atoms): 662 to 1,798 s each on 16 vCPUs (AMD EPYC, Intel Xeon).", "r²SCAN+rVV10 force constants in VASP, 4 runs (96 to 101 atoms): 414 to 732 s each on 16 vCPUs (AMD EPYC, Intel Xeon).", "r²SCAN+rVV10 elastic constants in VASP, 6 runs (96 to 104 atoms): 537 to 1,218 s each on 16 vCPUs (AMD EPYC, Intel Xeon).", "HSE06 levels in VASP, 4 runs (96 to 101 atoms): 149 to 223 s each on 16 vCPUs (AMD EPYC, Intel Xeon).", "r²SCAN optical spectrum in VASP, 4 runs (96 to 101 atoms): 440 to 911 s each on 16 vCPUs (AMD EPYC, Intel Xeon)."]}